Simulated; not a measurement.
{"formula": "CaMg7", "space_group": "Fm-3m", "property": "plasma frequency and Fermi velocity", "method": {"name": "r²SCAN", "program": "The DFT code and BoltzTraP2 26.3.1", "known_error": "In our tests on 28 metals, its plasma frequencies missed the measured ones by 13% in the median and were mostly too high, most of all in the magnets Fe and FeSn, at 1.7 and 2.6 times the measured."}, "notes": ["BoltzTraP2 interpolated the bands from 249 irreducible k-points. The sums over the Fermi surface are at 300 K, without spin–orbit coupling. The plasma frequency is Drude's, unscreened. All electrons are taken to have one mean free path λ, which isn't calculated. Correlations that make electrons heavier are left out."], "caution": "The crystal's structure or ground state is in some doubt; see the notes after the results.", "values": {"plasma_frequency_eV": 7.04, "rms_fermi_velocity_1e5_m_per_s": 9.5, "resistivity_times_mean_free_path_1e-16_ohm_m2": 9.77}, "structure": {"cell": {"a": 9.297}, "sites": [["Ca", "4a", 0, 0, 0], ["Mg", "4b", 0.5, 0.5, 0.5], ["Mg", "24d", 0, 0.25, 0.25]], "relaxed_in": "r²SCAN", "starting_structure": "a calculated one from the Alexandria database"}, "ground_state": {"method": "r²SCAN", "program": "dft", "energy_above_hull_meV_per_atom": 92, "magnetic_order": "none"}, "notes_on_the_results": {"notes": ["On their own k-mesh, these sums have 0.53 states per eV and atom at the Fermi level.", "The remaining notes are on the crystal's structure and ground state.", "Another structure of this formula, one from the Materials Project in space group P-6m2, lies 26 meV per atom below the crystal."]}, "run_times": {"this_property": ["r²SCAN single point with band energies, 3 runs (8 atoms, 6×6×6 k-mesh): from 4 s (bands at 20 k-points) to 16 s (bands at 104 k-points) on 4 vCPUs, summing to 26 s.", "r²SCAN single point with band energies, 4 runs (8 atoms, 6×6×6 k-mesh): from 4 s (bands at 249 k-points) to 6 s (bands at 320 k-points) on 16 vCPUs (AMD EPYC), summing to 21 s.", "BoltzTraP2, band interpolation and Boltzmann transport, 4 runs (8 atoms): from 12 s (8 bands, 20 irreducible k-points) to 18 s (9 bands, 104 irreducible k-points) on 4 vCPUs (Intel Xeon), summing to 64 s.", "Together these used 12 vCPU-minutes."]}}